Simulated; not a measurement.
{"formula": "Sc2MnCo2", "space_group": "Immm", "property": "Bader charges", "method": {"name": "r²SCAN, with Bader's analysis of the density", "program": "our DFT code", "known_error": "In our tests on over 100 crystals, our DFT code's and VASP's mean charges of an element differed by 0.01 e in the median, and by about 0.3 e at most, in perchlorates, where our DFT code's match a calculation with all the electrons."}, "notes": ["A Bader charge is not an oxidation state: in a salt it's usually smaller, and in an alloy it also counts how the atoms share the space.", "Our own script averages the atoms' charges, and gives any maximum of the density on a bond between two like atoms of a non-metal or metalloid to those atoms.", "Electrons between the atoms, as in an electride, count as an atom's unless the density has a maximum there.", "The remaining notes are on the crystal's structure and ground state.", "r²SCAN puts the magnetic metals Cr, Fe and Co too low in energy beside many of their compounds, so one that has been made can seem unstable, most of all where that element is among its competing phases.", "r²SCAN can give a metal moments that are too large, or that the real one lacks, and can choose the wrong order."], "structure": {"cell": {"a": 3.894, "b": 5.211, "c": 7.827}, "sites": [["Sc", "4i", 0, 0, 0.2937], ["Mn", "2b", 0, 0.5, 0.5], ["Co", "4g", 0, 0.2828, 0]], "relaxed_in": "r²SCAN", "starting_structure": "a calculated one from the Alexandria database"}, "values": {"mean_charges_e": {"Sc": 1.49, "Mn": -0.2, "Co": -1.39}, "mean_basin_volumes_Å3": {"Sc": 11.4, "Mn": 17.1, "Co": 19.8}}, "ground_state": {"method": "r²SCAN", "program": "our DFT code", "energy_above_hull_meV_per_atom": 87, "magnetic_order": "ferromagnetic"}, "run_times": {"this_property": ["Our DFT code, r²SCAN single point with Bader charges (5 atoms, 1,280 k-points, spin-polarised): 70 s on 4 vCPUs (AMD EPYC)."]}}